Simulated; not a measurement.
{"formula": "Bi3InSn2Se8", "space_group": "C2/m", "property": "electronic permittivity and Born charges", "method": {"name": "HSE06 perturbation theory, with the ions held, on the structure from r²SCAN+rVV10", "program": "dft", "known_error": "In our tests of HSE06 on 19 crystals without moments, the electronic permittivity was typically 2% from the measured one, and at worst 35% too low."}, "notes": ["The structure's stability wasn't tested in HSE06.", "The remaining notes are on the crystal's structure and ground state.", "Without spin–orbit coupling, the gap in r²SCAN+rVV10 of a compound of Pb, Bi or Po can be far wider than the real one, as it is in PbTe and Bi₂Te₃.", "With spin–orbit coupling a gap in r²SCAN+rVV10 is usually too narrow, so it needn't be nearer the real one than the gap without."], "caution": "Some of these results are doubtful; see the notes after them.", "structure": {"cell": {"a": 13.636, "b": 4.123, "c": 15.429, "beta": 114.09}, "sites": [["Bi", "2a", 0, 0, 0], ["Bi", "4i", 0.3495, 0, 0.1396], ["In", "2d", 0, 0.5, 0.5], ["Sn", "4i", 0.2819, 0, 0.6428], ["Se", "4i", 0.0028, 0, 0.1918], ["Se", "4i", 0.1184, 0, 0.4648], ["Se", "4i", 0.3354, 0, 0.9365], ["Se", "4i", 0.3397, 0, 0.3209]], "relaxed_in": "r²SCAN+rVV10", "starting_structure": "a calculated one from the Open Quantum Materials Database"}, "values": {"electronic_permittivity": null, "refractive_index": null, "principal_refractive_indices": null, "birefringence": null, "reflectance_below_the_gap": null, "electronic_polarisability_Å3_per_formula_unit": null, "electronic_permittivity_tensor": null, "born_charges_e": null}, "ground_state": {"method": "r²SCAN+rVV10", "program": "dft", "energy_above_hull_meV_per_atom": 8, "magnetic_order": "none"}, "notes_on_the_results": {"notes": ["The numbers that follow are only as calculated, and are too unsure to count as results. The response to a field didn't converge with the k-points of our usual mesh, and no finer one was run.", "Electronic permittivity ε∞, with the ions held: 15.40 along b, and from 11.50 to 13.96 in the plane of a and c, with a mean of 13.62. Well below the gap and above the vibrations, the mean gives a refractive index of 3.690, and the birefringence is 0.534.", "Born charges in e, as means over directions, with their range over an element's sites: Bi +5.62 to +6.35, In +4.47, Sn +3.43, Se −4.73 to −3.14.", "Where the gap without exact exchange is narrow or closed, as it is here, HSE06's electronic permittivity can be far off.", "Spin–orbit coupling closes the gap in r²SCAN+rVV10, so these values, which leave it out, may be far off.", "The remaining notes are on the crystal's structure and ground state.", "Spin–orbit coupling takes the ground state's density of states at the Fermi level from 0.00 to 0.03 per eV per atom."]}, "run_times": {"this_property": ["HSE06 single point (14 atoms, 36 k-points): 37 s on 16 vCPUs (AMD EPYC).", "HSE06 DFPT permittivity and Born charges with their ground state (14 atoms, 36 k-points): 38 min on 32 vCPUs (AMD EPYC).", "Together these used 20 vCPU-hours."]}}